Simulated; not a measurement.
{"formula": "TaW2Mo3", "space_group": "P4/mmm", "property": "Bader charges", "method": {"name": "r²SCAN, with Bader's analysis of the density", "program": "our DFT code", "known_error": "In our tests on over 100 crystals, our DFT code's and VASP's mean charges of an element differed by 0.01 e in the median, and by about 0.3 e at most, in perchlorates, where our DFT code's match a calculation with all the electrons."}, "notes": ["Sites are numbered by element in the order of the structure's list, and are given only where an element's atoms differ by 0.05 e or more.", "A Bader charge is not an oxidation state: in a salt it's usually smaller, and in an alloy it also counts how the atoms share the space.", "Our own script averages the atoms' charges, and gives any maximum of the density on a bond between two like atoms of a non-metal or metalloid to those atoms.", "Electrons between the atoms, as in an electride, count as an atom's unless the density has a maximum there.", "The values leave out spin–orbit coupling."], "values": {"mean_charges_e": {"Ta": 0.63, "W": -0.09, "Mo": -0.15}, "charges_of_unlike_sites_e": {"Mo1": 0.05, "Mo2": -0.25}, "mean_basin_volumes_Å3": {"Ta": 15.1, "W": 16.7, "Mo": 15.9}}, "structure": {"cell": {"a": 3.176, "c": 9.553}, "sites": [["Ta", "1a", 0, 0, 0], ["W", "2g", 0, 0, 0.3343], ["Mo", "1d", 0.5, 0.5, 0.5], ["Mo", "2h", 0.5, 0.5, 0.1717]], "relaxed_in": "r²SCAN", "starting_structure": "a calculated one from the Alexandria database"}, "ground_state": {"method": "r²SCAN", "program": "our DFT code", "energy_above_hull_meV_per_atom": 1, "magnetic_order": "none"}, "run_times": {"this_property": ["Our DFT code, r²SCAN single point with Bader charges (6 atoms, 968 k-points): 26 s on 4 vCPUs (AMD EPYC)."]}}